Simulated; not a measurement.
{"formula": "Tl2UBr8", "space_group": "C2/m", "property": "relaxed structure and formation energy", "method": {"name": "r²SCAN+rVV10", "program": "dft", "known_error": "On compounds of Pa to Cm in our tests, with or without rVV10, it missed over 50 measured formation enthalpies by 0.07 to 0.08 eV per atom and 147 volumes by 2.2% on average. Its competing phases and elements may have used any of our builds. Put on one zero, their energies agreed within 0.13 meV per atom in nine of ten, but about one magnetic run in fifty ended in another state."}, "notes": ["A learned potential took the relaxation's first steps, and DFT finished it. No distortion of lower symmetry was looked for, except any that an order of spins or orbitals brings, so the crystal may be unstable against one.", "The values with spin–orbit coupling rest on a further run, with no atom moved and the spins started along c. All the others leave it out. With Pa to Cm we haven't tested the coupling's effect on the formation energy against measurement, and it can differ much between functionals and between programs.", "The hull is built from a list of measured and predicted phases of these elements, in the same method. Most of those were relaxed by a learned potential and then loosely by DFT, which in a few left the potential's cell as it was.", "In our tests the cohesive energies of Th to Cm missed by up to 1 eV per atom.", "Without spin–orbit coupling, which lowers free atoms of Tl, Pb, Bi and Po, the cohesive energy is too high.", "The states at the Fermi level are averaged over about 0.1 eV.", "A label such as Br1 counts that element's sites, in the structure's order.", "The formation energy is relative to hcp Tl, α-U and solid Br₂.", "Our list of phases has no other structure of this formula, so none was compared.", "A partly filled 5f shell has several states in r²SCAN, and a calculation can end in one that is up to 0.1 eV per atom above the lowest, with another gap and another ranking of the magnetic orders.", "The moments on uranium are the spins alone, without the orbital moment, which opposes the spin and is usually as large or larger. The real moments on uranium, and their order, may be quite different, or they may vanish.", "Uranium has no stable isotope, so this crystal is radioactive.", "r²SCAN+rVV10 can give a metal moments that are too large, or that the real one lacks, and can choose the wrong order."], "caution": "Some of these results are doubtful; see the notes after them.", "structure": {"cell": {"a": 13.344, "b": 10.076, "c": 6.002, "beta": 94.19}, "sites": [["Tl", "4i", 0.3913, 0, 0.2205], ["U", "2a", 0, 0, 0], ["Br", "4i", 0.1582, 0, 0.2985], ["Br", "4i", 0.3798, 0, 0.723], ["Br", "8j", 0.0936, 0.1882, 0.7737]], "relaxed_in": "r²SCAN+rVV10", "before_relaxation": {"source": "a calculated one from the Alexandria database", "space_group": "C2/m", "cell": {"a": 14.282, "b": 10.699, "c": 6.36, "beta": 97.36}, "sites": [["Tl", "4i", 0.396, 0, 0.2176], ["U", "2a", 0, 0, 0], ["Br", "4i", 0.1496, 0, 0.2942], ["Br", "4i", 0.3902, 0, 0.7268], ["Br", "8j", 0.082, 0.1754, 0.7886]]}}, "values": {"formation_energy_eV_per_atom": -1.076, "energy_above_hull_meV_per_atom": 79, "cohesive_energy_eV_per_atom": 3.13, "band_gap_eV": 0.0, "states_at_fermi_level_per_eV_per_atom": 0.18, "unenhanced_sommerfeld_coefficient_mJ_per_K2_per_mol_of_atoms": 0.42, "density_g_per_cm3": 5.31, "volume_Å3_per_atom": 36.58, "magnetic_order": "antiferromagnetic", "kind_of_order_is_decided_in_this_method": false, "net_moment_μB_per_formula_unit": 0.0, "formation_energy_with_spin_orbit_eV_per_atom": -1.061, "band_gap_with_spin_orbit_eV": 0.0, "states_at_fermi_level_with_spin_orbit_per_eV_per_atom": 0.18, "dimensions_of_bonding": 3, "is_polar": false, "nearest_neighbours_Å": {"U–Br": 2.67, "Tl–Br": 2.98}, "neighbours": {"Tl": "6 Br at 2.98 to 3.18 Å [TlBr₆ octahedron, angles 74 to 100°]", "U": "6 Br (2 at 2.67 and 4 at 2.69 Å) [UBr₆ octahedron]", "Br1": "1 U at 2.67 Å and 1 Tl at 3.18 Å", "Br2": "3 Tl (1 at 2.98, 1 at 3.03 and 1 at 3.05 Å)", "Br3": "1 U at 2.69 Å and 1 Tl at 3.15 Å"}, "lowest_mixture_of_other_formulas": [{"formula": "TlUBr6", "space_group": "Cc", "share_of_atoms": 0.727, "formation_energy_eV_per_atom": -1.32, "structure_is_by_analogy": true}, {"formula": "Tl2Br3", "space_group": "C2/c", "share_of_atoms": 0.151, "formation_energy_eV_per_atom": -0.826, "structure_is_from": "the Materials Project"}, {"formula": "TlBr3", "space_group": "C2/m", "share_of_atoms": 0.121, "formation_energy_eV_per_atom": -0.577, "structure_is_by_analogy": true}], "energy_above_that_mixture_meV_per_atom": 79}, "notes_on_the_results": {"notes": ["Through its 6 Br, Tl shares edges with 2 Tl, and corners with 2 Tl (Tl–Br–Tl 174°) and 3 U. Through its 6 Br, U shares corners with 6 Tl.", "The crystal's strongest bonds, judged by their lengths, formed chains before its relaxation, and now form a three-dimensional network. A bond that joins them, Tl–Br, has shortened from 3.49 to 3.15 Å.", "The magnetic order is undecided, since the lowest states are too close to rank with confidence.", "Its Fermi level lies about 0.4 eV below a gap of about 0.6 eV, with 2 holes between them for every 22 atoms. r²SCAN puts the filled 5f levels of uranium too high and the empty ones too low, which can close a gap. Such salts are usually insulators, so the real crystal may well have a gap."]}, "run_times": {"relaxation_and_ground_state": ["The learned potential PET-OMat, first guess at the structure, which DFT may not use (11 atoms): 9 s on 4 vCPUs (Intel Xeon).", "r²SCAN+rVV10 single point, 2 runs (11 atoms): 15 s (50 k-points, light settings) and 56 s (24 k-points, spin-polarised) on 4 vCPUs (Intel Xeon).", "r²SCAN+rVV10 single point, 16 runs (spin-polarised, light settings): from 4 s (11 atoms, 50 k-points) to 29 s (11 atoms, 45 k-points) on 16 vCPUs, summing to 3.8 min.", "r²SCAN+rVV10 relaxation, 7 runs (spin-polarised): from 3.1 min (11 atoms, 90 k-points, 9 steps) to 7.7 min (22 atoms, 120 k-points, 5 steps) on 16 vCPUs, summing to 38 min.", "r²SCAN+rVV10 single point with band energies (22 atoms, 120 k-points, bands at 178 k-points, spin-polarised): 6.3 min on 16 vCPUs (Intel Xeon).", "r²SCAN+rVV10 single point with density of states (22 atoms, 24 k-points, 192-point k-mesh for the density of states, spin-polarised): 77 s on 16 vCPUs (Intel Xeon).", "r²SCAN+rVV10+SOC single point with density of states (22 atoms, 24 k-points, 192-point k-mesh for the density of states): 3.7 min on 16 vCPUs (Intel Xeon).", "Together these used 14 vCPU-hours."]}}